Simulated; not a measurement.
{"formula": "Rb2PbBr4", "space_group": "Pbam", "property": "refractive index and optical absorption", "method": {"name": "r²SCAN+rVV10 by independent particles, moved to HSE06's gap, without excitons, local fields, phonons or spin–orbit coupling", "program": "dft", "known_error": "In our tests on 54 crystals with direct gaps over 1.2 eV, it missed the refractive index measured below the gap by 3% on average, while Abbe numbers were about a quarter too high, and absorption near the edge was often only half the measured."}, "notes": ["If p, d or f levels of Pb form a band edge, spin–orbit coupling mixes them, which can brighten a weak or forbidden transition, though not one that parity forbids, and can shrink the spread between polarisations.", "The onsets share the error of HSE06's gap. In our tests on ten halides of Tl or Pb, HSE06 without spin–orbit coupling missed the measured gap by 0.3 eV on average, either way.", "If this is a halide perovskite, its gap with the coupling is far too narrow: in our tests by 0.5 eV with germanium, and in static cubic cells by 1.1 to 2.1 with tin and 1.5 with lead.", "Coordinates of k are in the reciprocal axes of the conventional cell.", "The remaining notes are on the crystal's structure and ground state.", "Without spin–orbit coupling, the gap in r²SCAN+rVV10 of a halide of Tl or Pb is typically about 10% too narrow.", "With spin–orbit coupling a gap in r²SCAN+rVV10 is usually too narrow, so it needn't be nearer the real one than the gap without."], "caution": "Some of these results are doubtful; see the notes after them.", "values": {"refractive_index_at_long_wavelengths": 1.85, "electronic_permittivity": 3.41, "refractive_index_at_589_nm": 1.91, "refractive_index_at_589_nm_by_polarisation": {"along a": 1.88, "along b": 1.91, "along c": 1.93}, "birefringence_at_long_wavelengths": 0.039, "birefringence_at_589_nm": 0.048, "abbe_number": 20, "onset_of_direct_absorption_at_1_per_μm_eV": 4.11, "onset_above_band_gap_eV": 0.45, "onset_of_direct_absorption_at_10_per_μm_eV": 4.87, "direct_absorption_at_589_nm_per_μm": 0, "efficiency_of_an_ideal_solar_cell_0.5_μm_thick_by_direct_absorption_percent": 0.0}, "structure": {"cell": {"a": 8.509, "b": 13.34, "c": 4.679}, "sites": [["Rb", "4g", 0.0846, 0.3201, 0], ["Pb", "2b", 0, 0, 0.5], ["Br", "4g", 0.2224, 0.0537, 0], ["Br", "4h", 0.1355, 0.7939, 0.5]], "relaxed_in": "r²SCAN+rVV10", "starting_structure": "a calculated one from the Alexandria database"}, "ground_state": {"method": "r²SCAN+rVV10", "program": "dft", "energy_above_hull_meV_per_atom": 11, "magnetic_order": "none"}, "notes_on_the_results": {"notes": ["Every transition is moved up by 0.53 eV, which makes the least direct gap 4.11 eV, as in HSE06. The band gap in HSE06 is 3.66 eV, and without phonons nothing is absorbed between the two.", "The transition across r²SCAN+rVV10's least direct gap, at the zone-boundary point k = (0.5, 0.5, 0), is weak: its Kane energy 2|p|²/m is 0.81 eV, as a mean over polarisations (1.1 along a, 1.3 along b and 0.00 along c). Several states lie at each end, and the Kane energy is summed over those at one end. The first transition at that point whose mean Kane energy is 1 eV or more lies 0.69 eV higher.", "Some polarisation reaches 1 per μm at 4.11 eV, and at 4.71 eV all of them do, a spread of 0.60 eV. By axis, it is first reached at 4.11 eV along a, 4.11 eV along b and 4.71 eV along c.", "Up to 11 eV, the mean ε₂, smoothed by 0.1 eV, has peaks of 0.42 at 4.3 eV, 5.5 at 5.8 eV, 5.6 at 6.4 eV and 3.5 at 9.9 eV.", "Spin–orbit coupling, which is left out, narrows the least direct gap by 0.62 eV, and may move the onsets by as much. A solar cell's efficiency could be far from this one."]}, "run_times": {"this_property": ["HSE06 single point with band energies (14 atoms, 18 k-points, bands at 6 k-points): 18 s on 16 vCPUs (AMD EPYC).", "r²SCAN+rVV10 single point with independent-particle optics (14 atoms, 36 k-points, 18-point k-mesh for the optics, 150 bands, k·p interpolation between the k-points): 93 s on 4 vCPUs (Intel Xeon).", "r²SCAN+rVV10 single point with independent-particle optics (14 atoms, 36 k-points, 1 k-point for the optics, 42 empty bands): 46 s on 4 vCPUs (Intel Xeon).", "Together these used 14 vCPU-minutes."]}}